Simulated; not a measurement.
{"formula": "Na3Nd2ErTe6", "space_group": "C2/m", "property": "effective masses", "method": {"name": "r²SCAN+rVV10 without spin–orbit coupling or phonons, as the bare bands' conductivity masses, averaged over each edge's carriers at 300 K", "program": "Our DFT code and BoltzTraP2 26.3.1", "known_error": "We have no test with 4f electrons in the core, and in our tests against HSE06 with spin–orbit coupling, r²SCAN's mean masses were 8% off for the electrons of 12 semiconductors and 13% off for the holes of nine, which were mostly too light."}, "notes": ["A carrier's mass is the harmonic mean over directions.", "The distance to the next band is the least at one k-point, among the states within 0.1 eV of the edge.", "Spin–orbit coupling on its heavy atoms can change the masses markedly.", "Real 4f levels, which are left out, can lie within the gap, and then take the place of a band edge.", "Coordinates of k are in the reciprocal axes of the conventional cell.", "The remaining notes are on the crystal's structure and ground state.", "Nd and Er are calculated as trivalent, with their 4f electrons held in the core, so those moments and levels are left out. Their PAW files are pslibrary's, regenerated with an added f projector that was set by agreement with VASP.", "The gap in r²SCAN+rVV10 is typically 20 to 30% too narrow, by our tests.", "With spin–orbit coupling a gap in r²SCAN+rVV10 is usually too narrow, so it needn't be nearer the real one than the gap without.", "The ground state's values with spin–orbit coupling are our DFT code's without it, plus the changes that VASP finds in r²SCAN, since our DFT code can't add it with our PAW files that hold 4f electrons in the core."], "caution": "The crystal's structure or ground state is in some doubt; see the notes after the results.", "values": {"electron_mass_mₑ": 0.45, "electron_masses_by_direction_mₑ": {"along a": 0.4, "along b": 0.4, "normal to the ab plane": 0.59}, "electron_density_of_states_mass_mₑ": 1.2, "effective_density_of_conduction_states_at_300_K_per_cm3": 3.4e+19, "conduction_bottom_at": "zone-boundary point k = (0, 1, 0)", "distance_to_the_next_conduction_band_eV": 0.25, "hole_mass_mₑ": 0.57, "hole_masses_by_direction_mₑ": {"along a": 0.42, "along b": 0.42, "normal to the ab plane": 1.9}, "hole_density_of_states_mass_mₑ": 1.1, "effective_density_of_valence_states_at_300_K_per_cm3": 2.8e+19, "valence_top_at": "Γ", "distance_to_the_next_valence_band_eV": 0.0}, "structure": {"cell": {"a": 7.731, "b": 13.392, "c": 7.867, "beta": 109.14}, "sites": [["Na", "2a", 0, 0, 0], ["Na", "4g", 0, 0.3304, 0], ["Nd", "4h", 0, 0.1662, 0.5], ["Er", "2d", 0, 0.5, 0.5], ["Te", "4i", 0.2566, 0, 0.7398], ["Te", "8j", 0.2417, 0.338, 0.7396]], "relaxed_in": "r²SCAN+rVV10", "starting_structure": "a calculated one from the Alexandria database"}, "ground_state": {"method": "r²SCAN+rVV10", "program": "our DFT code", "energy_above_hull_meV_per_atom": 3, "magnetic_order_without_4f_moments": "none"}, "notes_on_the_results": {"notes": ["Two bands meet at the valence top, to within 5 meV.", "The remaining notes are on the crystal's structure and ground state.", "The ground state's band edges weren't searched for again with spin–orbit coupling, so its gap with that may be too wide."]}, "run_times": {"this_property": ["Our DFT code, r²SCAN+rVV10 single point with band energies, 6 runs (12 atoms, 3×3×3 k-mesh): from 5 s (bands at 46 k-points) to 46 s (bands at 320 k-points) on 16 vCPUs, summing to 2.5 min.", "BoltzTraP2, band interpolation and Boltzmann transport (12 atoms, 6 bands, 815 irreducible k-points): 35 s on 4 vCPUs (AMD EPYC).", "Together these used 42 vCPU-minutes."]}}